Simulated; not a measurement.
{"series": "Loss of OiPr from M(OMe)3(OiPr) as a radical, in the gas", "what_changes": "the central atom, M", "about": "These values are gathered from the members' own records, and the series may have further members that aren't given here. A pair of members is compared in the methods that have both. The methods disagree on it if two put it in opposite orders, each by more than any stated margin, and it's otherwise too close to tell if one is within that margin. Signs are counted likewise. A percentage is null where the mean size is within the margin. Agreement between methods doesn't show that they're right.", "quantities": [{"quantity": "the reaction's enthalpy at 298 K, in kJ/mol", "methods_and_checks": [{"for": ["Ti(OMe)3(OiPr)", "Zr(OMe)3(OiPr)", "Hf(OMe)3(OiPr)"], "about": "Single points, in Gaussian bases, on PBE0-D3(BJ) structures, with shared vibrational and spin–orbit terms. CCSD(T) is in a triple-zeta basis, with MP2's correction to quadruple zeta. A member may never have been made. The check that follows covers only the members that are marked as within it. On 30 measured transition metals' bond enthalpies (nearly all to F, Cl or methyl, and none of them to Zr or Hf), ωB97M-V is off by a mean of 18 kJ/mol (4.8%), and passes the marks that were set beforehand."}, {"for": ["Si(OMe)3(OiPr)"], "about": "Single points, in Gaussian bases, on PBE0-D3(BJ) structures, with shared vibrational and spin–orbit terms. CCSD(T) is in a triple-zeta basis, with MP2's correction to quadruple zeta. A member may never have been made. The check that follows covers only the members that are marked as within it. On 36 measured main-group bond enthalpies (nearly all to H, halogens or alkyls, and none of them to Ga or In), ωB97M-V is off by a mean of 10 kJ/mol (3.1%), and passes the marks that were set beforehand."}], "members": [{"member": "Ti(OMe)3(OiPr)", "note": "ωB97M-V's reaction energy is 28 kJ/mol below CCSD(T)'s 420 (both electronic), so the main value is unsure.", "ωB97M-V": 382.2, "PBE0-D3(BJ)": 382.0, "r²SCAN-D4": 403.0, "ωB97M(2)": 402.3, "CCSD(T)": 410.1}, {"member": "Zr(OMe)3(OiPr)", "ωB97M-V": 475.0, "PBE0-D3(BJ)": 457.5, "r²SCAN-D4": 452.3, "ωB97M(2)": 477.7, "CCSD(T)": 482.9}, {"member": "Hf(OMe)3(OiPr)", "ωB97M-V": 493.0, "PBE0-D3(BJ)": 472.3, "r²SCAN-D4": 468.4, "ωB97M(2)": 495.4, "CCSD(T)": 505.9}, {"member": "Si(OMe)3(OiPr)", "ωB97M-V": 531.6, "PBE0-D3(BJ)": 497.9, "r²SCAN-D4": 491.2, "ωB97M(2)": 530.0, "CCSD(T)": 535.1}], "agreement": {"margin": 4.0, "all methods": {"on_each_member's_sign": {"agree": 4, "disagree": 0}, "on_each_pair's_order": {"agree": 6, "disagree": 0}}, "PBE0-D3(BJ) against ωB97M-V": {"on_each_member's_sign": {"agree": 4, "disagree": 0}, "on_each_pair's_order": {"agree": 6, "disagree": 0}, "mean_difference": -18.0, "mean_absolute_difference_as_percent_of_the_mean_size": 3.8, "mean_absolute_difference_in_changes_between_members_as_percent_of_their_mean_size": 22.2}, "r²SCAN-D4 against ωB97M-V": {"on_each_member's_sign": {"agree": 4, "disagree": 0}, "on_each_pair's_order": {"agree": 6, "disagree": 0}, "mean_difference": -16.7, "mean_absolute_difference_as_percent_of_the_mean_size": 5.8, "mean_absolute_difference_in_changes_between_members_as_percent_of_their_mean_size": 39.8}, "ωB97M(2) against ωB97M-V": {"on_each_member's_sign": {"agree": 4, "disagree": 0}, "on_each_pair's_order": {"agree": 6, "disagree": 0}, "mean_difference": 5.9, "mean_absolute_difference_as_percent_of_the_mean_size": 1.4, "mean_absolute_difference_in_changes_between_members_as_percent_of_their_mean_size": 14.0}, "CCSD(T) against ωB97M-V": {"on_each_member's_sign": {"agree": 4, "disagree": 0}, "on_each_pair's_order": {"agree": 6, "disagree": 0}, "mean_difference": 13.0, "mean_absolute_difference_as_percent_of_the_mean_size": 2.8, "mean_absolute_difference_in_changes_between_members_as_percent_of_their_mean_size": 16.8}}}, {"quantity": "the length of the bond that breaks, in Å", "methods_and_checks": ["Relaxed in PBE0-D3(BJ), in the DFT code. On 33 measured gas-phase bond lengths, PBE0-D3(BJ) is off by a mean of 0.009 Å (0.5%), and passes the marks that were set beforehand."], "members": [{"member": "Ti(OMe)3(OiPr)", "PBE0-D3(BJ)": 1.792}, {"member": "Zr(OMe)3(OiPr)", "PBE0-D3(BJ)": 1.925}, {"member": "Hf(OMe)3(OiPr)", "PBE0-D3(BJ)": 1.916}, {"member": "Si(OMe)3(OiPr)", "PBE0-D3(BJ)": 1.622}]}]}